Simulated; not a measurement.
{"formula": "MgCrP2O7", "space_group": "C2", "property": "Bader charges", "method": {"name": "r²SCAN+U (U = 1 eV on Cr), with Bader's analysis of the density", "program": "our DFT code", "known_error": "In our tests on over 100 crystals, our DFT code's and VASP's mean charges of an element differed by 0.01 e in the median, and by about 0.3 e at most, in perchlorates, where our DFT code's match a calculation with all the electrons."}, "notes": ["Sites are numbered by element in the order of the structure's list, and are given only where an element's atoms differ by 0.05 e or more.", "A Bader charge is not an oxidation state: in a salt it's usually smaller, and in an alloy it also counts how the atoms share the space.", "Our own script averages the atoms' charges, and gives any maximum of the density on a bond between two like atoms of a non-metal or metalloid to those atoms.", "The remaining notes are on the crystal's structure and ground state.", "In our tests on oxides, the gap in r²SCAN with a U missed measured ones by 0.5 eV on average, and was about as often too wide as too narrow.", "r²SCAN+U can choose the wrong magnetic order, or give one to a crystal that really has none."], "caution": "The crystal's structure or ground state is in some doubt; see the notes after the results.", "structure": {"cell": {"a": 6.637, "b": 8.337, "c": 4.529, "beta": 105.02}, "sites": [["Mg", "2a", 0, 0, 0], ["Cr", "2a", 0, 0.3773, 0], ["P", "4c", 0.208, 0.677, 0.4098], ["O", "2b", 0, 0.6277, 0.5], ["O", "4c", 0.1268, 0.1865, 0.284], ["O", "4c", 0.1859, 0.8339, 0.2429], ["O", "4c", 0.2372, 0.5343, 0.2115]], "relaxed_in": "r²SCAN+U (U = 1 eV on Cr)", "starting_structure": "a calculated one from the Materials Project"}, "values": {"mean_charges_e": {"Mg": 1.79, "Cr": 1.55, "P": 3.9, "O": -1.59}, "charges_of_unlike_sites_e": {"O1": -1.64, "O2": -1.58, "O3": -1.61, "O4": -1.57}, "mean_basin_volumes_Å3": {"Mg": 4.7, "Cr": 11.3, "P": 2.7, "O": 14.2}}, "ground_state": {"method": "r²SCAN+U", "program": "our DFT code", "energy_above_hull_meV_per_atom": 25, "magnetic_order": "antiferromagnetic", "kind_of_order_is_decided_in_this_method": false}, "notes_on_the_results": {"notes": ["The remaining notes are on the crystal's structure and ground state.", "Another structure of this formula, one from the Materials Project in space group P-1, lies 14 meV per atom below the crystal.", "The magnetic order is undecided, since the lowest states are too close to rank with confidence."]}, "run_times": {"this_property": ["Our DFT code, r²SCAN+U single point with Bader charges (22 atoms, 192 k-points, spin-polarised): 36 s on 16 vCPUs (AMD EPYC)."]}}